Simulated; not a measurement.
{"formula": "Mg3Ga2", "space_group": "R-3c", "property": "optical response and colour of a metal", "method": {"name": "r²SCAN", "program": "dft", "known_error": "In our tests on 21 metals, its reflectance near 633 nm missed the measured one by 4 percentage points in the median, but by 19 to 28 in copper, TiN and AuAl₂, and in an earlier test by 38 in VN."}, "notes": ["The spectrum is that of independent particles, without local fields or spin–orbit coupling. The free electrons' damping isn't calculated, but taken as 0.1 eV. The transitions between bands are smeared by 0.1 eV, and their lifetimes, which would smooth peaks and dips, are left out.", "A reflectance is a flat surface's at normal incidence, and the colour is that of its mirror reflection in daylight. They and ε are means over polarisations. The film is free-standing and has that mean ε, and the sunlight is AM1.5G. The sphere is far smaller than the wavelength, and a value for a range is a mean over photon energy.", "The lowest plasmon is taken as the first energy at which ε₁ rises through zero with an ε₂ under 2, or under 5 if that zero is sharp. The strongest peak of energy loss can lie far higher. Over 8 eV ε₁ often grazes zero, so the plasmon can be many eV wide, and another zero could have counted. Its energy hasn't been tested against measurement."], "structure": {"cell": {"a": 7.896, "c": 11.213}, "sites": [["Mg", "18e", 0.3094, 0, 0.25], ["Ga", "12c", 0, 0, 0.1195]], "relaxed_in": "r²SCAN", "starting_structure": "a calculated one from the Alexandria database"}, "values": {"unscreened_plasma_energy_of_free_electrons_eV": 6.83, "least_unscreened_plasma_energy_over_polarisations_eV": 5.35, "polarisation_of_plasmon_and_onset": "along c", "lowest_plasmon_eV": 12.51, "interband_onset_eV": null, "reflectance_percent": {"450 nm": 80, "550 nm": 81, "633 nm": 74, "650 nm": 72}, "permittivity_at_633_nm": {"ε1": 11, "ε2": 55}, "interband_ε2": {"0.5 eV": 106, "0.75 eV": 42, "1 eV": 21, "1.25 eV": 15, "1.5 eV": 12, "2 eV": 58, "3 eV": 11, "5 eV": 2.2}, "colour_CIELAB": {"L*": 92, "a*": -3, "b*": 0, "C*": 3}, "sunlight_absorbed_by_an_opaque_piece_percent": 26, "daylight_through_a_10_nm_film_percent": 8, "width_of_hyperbolic_range_eV": 0.34, "absorption_of_a_small_sphere_in_water_um2_per_um3": {"400 to 700 nm": 5.9, "700 to 1350 nm": 3.6}, "mean_interband_ε2_from_800_to_2500_nm": 33}, "ground_state": {"method": "r²SCAN", "program": "dft", "energy_above_hull_meV_per_atom": 85, "magnetic_order": "none"}, "notes_on_the_results": {"notes": ["The free electrons' plasma energy is 6.83 eV (5.3 across c and 9.1 along c). The plasmon is given for light polarised along c, where the crystal conducts best. With the transitions between bands, the lowest plasmon lies at 12.51 eV, where that polarisation's ε₁ rises through zero and ε₂, with the free electrons' part, is 0.08.", "Up to 8 eV, the mean ε₂ of the transitions between bands has a local peak of 58 at 2.0 eV. For light polarised along c, the ε₂ of the transitions between bands is already over 1 at 0.3 eV, the lowest energy that is looked at, so no onset is given. A clear window, in which it stays under 1 just above the plasmon, is looked for only where the plasmon lies under 5 eV.", "At 633 nm, by axis, ε is 32 + 74i across c and −33 + 18i along c. Depending on the polarisation, it reflects 69% across c and 86% along c, a contrast of 17 points.", "Between 0.5 and 5 eV, a small sphere of it in water absorbs with its most prominent peak at 1.30 eV, where its cross-section for each volume is 5.0 μm² per μm³ and ε is 3.4 + 16i for the polarisation that absorbs most. By 5 eV that cross-section has risen further, to 108. The sphere's plasmon needs ε₁ near −3.5 and a small ε₂.", "From 1.53 eV to 1.87 eV the crystal is hyperbolic: ε₁ is negative for one polarisation and positive for another, and in both larger in size than ε₂. The loss matters least at 1.72 eV, where ε is 32 + 16i across c and −33 + 9.5i along c. Its lower end is set by the positive ε₁, and just beyond it ε is 14 + 14i across c. Its upper end is set by the positive ε₁, and just beyond it ε is 48 + 51i across c.", "The remaining notes are on the crystal's structure and ground state.", "Another structure of this formula, one from Alexandria in space group P4/mbm, lies 44 meV per atom below the crystal."]}, "run_times": {"this_property": ["r²SCAN single point with independent-particle optics (10 atoms, 400 k-points, 117 bands, k·p interpolation between the k-points): 78 s on 4 vCPUs (Intel Xeon)."]}}